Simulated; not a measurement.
{"formula": "FeCo4Al", "space_group": "C2/m", "property": "relaxed structure and formation energy", "method": {"name": "r²SCAN", "program": "dft", "known_error": "On magnetic metals in our tests, it missed measured formation enthalpies by 0.08 eV per atom and volumes by 2% on average. Its competing phases and elements may have used one too. Put on one zero, their energies agreed within 0.13 meV per atom in nine of ten, but about one magnetic run in fifty ended in another state."}, "notes": ["A learned potential took the relaxation's first steps, and DFT finished it. No distortion of lower symmetry was looked for, except any that an order of spins or orbitals brings, so the crystal may be unstable against one.", "The hull is built from a list of measured and predicted phases of these elements, in the same method. Most of those were relaxed by a learned potential and then loosely by DFT, which in a few left the potential's cell as it was.", "In our tests the cohesive energies of 22 transition metals missed by 0.4 eV per atom on average, and a compound carries its elements' errors in proportion.", "The states at the Fermi level are averaged over about 0.1 eV.", "A label such as Co1 counts that element's sites, in the structure's order.", "The formation energy is relative to ferromagnetic bcc Fe, ferromagnetic fcc Co (lower in r²SCAN than its usual form) and fcc Al.", "Our list of phases has no other structure of this formula, so none was compared.", "r²SCAN puts the magnetic metals Cr, Fe and Co too low in energy beside many of their compounds, so one that has been made can seem unstable, most of all where that element is among its competing phases. In our tests, the formation energies of CoSb, Co₂P, Zr₂Co, HfCo₂, FeGe, FeSi and Cr₃Si lay about 0.1 to 0.2 eV per atom above measured ones, but those of Pt's alloys with Cr or Fe (CrPt₃, FePt, FePt₃ and Fe₃Pt) lay about as far below.", "r²SCAN can give a metal moments that are too large, or that the real one lacks, and can choose the wrong order."], "values": {"formation_energy_eV_per_atom": -0.204, "energy_above_hull_meV_per_atom": 58, "cohesive_energy_eV_per_atom": 4.73, "band_gap_eV": 0.0, "states_at_fermi_level_per_eV_per_atom": 0.73, "unenhanced_sommerfeld_coefficient_mJ_per_K2_per_mol_of_atoms": 1.73, "density_g_per_cm3": 7.72, "volume_Å3_per_atom": 11.42, "magnetic_order": "ferromagnetic", "kind_of_order_is_decided_in_this_method": true, "net_moment_μB_per_formula_unit": 9.66, "dimensions_of_bonding": 3, "is_polar": false, "nearest_neighbours_Å": {"Co–Co": 2.39, "Fe–Co": 2.45, "Co–Al": 2.49}, "neighbours": {"Fe": "10 Co (4 at 2.45, 4 at 2.47 and 2 at 2.81 Å), 2 Al at 2.82 Å and 2 Fe at 2.86 Å", "Co1": "9 Co (4 at 2.39 to 2.43 and 5 at 2.75 to 2.90 Å), 3 Fe (2 at 2.45 and 1 at 2.81 Å) and 2 Al at 2.49 Å", "Co2": "9 Co (4 at 2.43 to 2.45 and 5 at 2.75 to 2.90 Å), 2 Fe at 2.47 Å and 3 Al (2 at 2.49 and 1 at 2.79 Å)", "Al": "10 Co (8 at 2.49 and 2 at 2.79 Å), 2 Fe at 2.82 Å and 2 Al at 2.86 Å"}, "lowest_mixture_of_other_formulas": [{"formula": "Co2FeAl", "space_group": "Fm-3m", "share_of_atoms": 0.667, "formation_energy_eV_per_atom": -0.393, "structure_is_from": "the Materials Project"}, {"formula": "Co", "share_of_atoms": 0.333}], "energy_above_that_mixture_meV_per_atom": 58}, "structure": {"cell": {"a": 8.949, "b": 2.862, "c": 5.634, "beta": 108.23}, "sites": [["Fe", "2a", 0, 0, 0], ["Co", "4i", 0.3307, 0, 0.1587], ["Co", "4i", 0.3286, 0, 0.6692], ["Al", "2c", 0, 0, 0.5]], "relaxed_in": "r²SCAN", "before_relaxation": {"source": "a calculated one from the Alexandria database", "space_group": "C2/m", "cell": {"a": 8.993, "b": 2.872, "c": 5.597, "beta": 108.16}, "sites": [["Fe", "2a", 0, 0, 0], ["Co", "4i", 0.3332, 0, 0.1619], ["Co", "4i", 0.3335, 0, 0.6703], ["Al", "2c", 0, 0, 0.5]]}}, "run_times": {"relaxation_and_ground_state": ["The learned potential PET-OMat, first guess at the structure, which DFT may not use (6 atoms): 8 s on 4 vCPUs (Intel Xeon).", "r²SCAN single point, 16 runs: from 6 s (6 atoms, 144 k-points, spin-polarised) to 91 s (6 atoms, 1,600 k-points, spin-polarised) on 4 vCPUs, summing to 8.8 min.", "r²SCAN single point, 10 runs (spin-polarised): from 4 s (6 atoms, 800 k-points, light settings) to 31 s (12 atoms, 400 k-points, light settings) on 16 vCPUs, summing to 2.9 min.", "r²SCAN single point, 2 runs (12 atoms, 400 k-points, spin-polarised, light settings): 3 to 4 s each on one H100 GPU.", "r²SCAN relaxation (6 atoms, 675 k-points, spin-polarised, 6 steps): 34 s on 4 vCPUs (Intel Xeon 6975P-C).", "r²SCAN relaxation, 3 runs (spin-polarised): from 4 s (6 atoms, 1,600 k-points, 5 steps) to 5 s (6 atoms, 1,470 k-points, 7 steps) on one H100 GPU, summing to 14 s.", "r²SCAN relaxation (12 atoms, 400 k-points, spin-polarised, 6 steps): 22 s on 16 vCPUs (Intel Xeon).", "r²SCAN single point, with its SCF unconverged, 3 runs (12 atoms, 392 k-points, spin-polarised, light settings): 5.1 to 7.4 min each on 4 vCPUs, summing to 18 min.", "r²SCAN single point, 4 runs (spin-polarised): from 80 s (12 atoms, 392 k-points, light settings) to 5.0 min (6 atoms, 1,470 k-points) on 16 vCPUs, summing to 11 min.", "r²SCAN relaxation (6 atoms, 675 k-points, spin-polarised, 9 steps): 40 s on one H100 GPU.", "r²SCAN single point with band energies (6 atoms, 1,600 k-points, bands at 435 k-points, spin-polarised): 15 s on 16 vCPUs (AMD EPYC).", "r²SCAN single point with band energies (6 atoms, 1,600 k-points, bands at 434 k-points, spin-polarised): 4 s on one H100 GPU.", "Together these used 5.8 vCPU-hours and 65 s of an H100."]}}